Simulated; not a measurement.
{"formula": "Sr2Au4Sn3Ge", "space_group": "P-4m2", "property": "Mössbauer parameters", "of": {"nucleus": "119Sn"}, "method": {"name": "r²SCAN", "program": "dft", "known_error": "In our tests its isomer shifts missed 27 measured ones by 0.12 mm/s on average, and its splittings were typically a quarter off, and too large for tin(II)."}, "notes": ["The parameters are for atoms at rest. Velocities are for the γ ray of 23.87 keV. The splitting has the sign of eQVzz, for the excited level's tabulated quadrupole moment Q of −132 mb (Stone, IAEA, INDC(NDS)-0833, 2021). A site's number counts its element's sites in the structure's order.", "The isomer shift is against CaSnO₃ or SnO₂, from the density at the nucleus by a straight line that is fitted to the measured shifts of 27 sites. How well it ranks similar crystals hasn't been tested.", "Spin–orbit coupling is left out, which can move the gradients at and beside Au and Sn. In our tests it moved some heavy elements' by next to nothing, and Bi's in Bi₂Se₃ by over half."], "structure": {"cell": {"a": 4.691, "c": 11.072}, "sites": [["Sr", "2g", 0, 0.5, 0.2472], ["Au", "1a", 0, 0, 0], ["Au", "1b", 0.5, 0.5, 0], ["Au", "2g", 0, 0.5, 0.6258], ["Sn", "1c", 0.5, 0.5, 0.5], ["Sn", "2g", 0, 0.5, 0.8683], ["Ge", "1d", 0, 0, 0.5]], "relaxed_in": "r²SCAN", "starting_structure": "a calculated one from the Alexandria database"}, "values": {"sites": {"Sn1": {"isomer_shift_mm_per_s": 2.08, "quadrupole_splitting_mm_per_s": 0.81, "Vzz_1e21_V_per_m2": -9.81, "asymmetry": 0, "Vzz_axis": "along c"}, "Sn2": {"isomer_shift_mm_per_s": 1.86, "quadrupole_splitting_mm_per_s": -0.15, "Vzz_1e21_V_per_m2": 1.77, "asymmetry": 0.08, "Vzz_axis": "along c (towards a neighbouring Au)"}}, "mean_isomer_shift_mm_per_s": 1.93}, "ground_state": {"method": "r²SCAN", "program": "dft", "energy_above_hull_meV_per_atom": 19, "magnetic_order": "none"}, "notes_on_the_results": {"notes": ["At Sn2, a coarser mesh of k-points changes the quadrupole splitting by 0.02 mm/s.", "By Löwdin's projections, Sn1's valence shell holds 1.51 s and 2.80 p electrons, of which the p orbital along the axis of Vzz holds 1.06 electrons, and the two across it 0.87 each on average; Sn2's valence shell holds 1.47 s and 3.06 p electrons, of which the p orbital along the axis of Vzz holds 0.98 electrons, and the two across it 1.04 each on average. These counts move charge from anions to cations, so they compare only between sites with like neighbours, and to about 0.03 electron. In our tests an imbalance of under 0.2 electron followed the gradient poorly. In a few test crystals an s electron was worth about +3.6 mm/s of shift, and a p electron −0.4."]}, "run_times": {"this_property": ["r²SCAN single point with electric field gradients, 2 runs (10 atoms): 22 s (768 k-points) and 53 s (1,620 k-points) on 16 vCPUs (AMD EPYC).", "r²SCAN single point (10 atoms, 384 k-points): 69 s on 4 vCPUs (Intel Xeon).", "Together these used 25 vCPU-minutes."]}}